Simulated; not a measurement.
{"material": "amorphous As₃₉Ge₉Se₅₂", "nominal_atomic_percent": {"As": 39.0, "Ge": 9.0, "Se": 52.0}, "how_its_cells_were_made": "A learned potential (a NEP) cooled 6 melts of about 100 atoms (starting temperature 1200 K) at 0.7 K/ps, under 0.3 GPa, and another, PET-MAD, annealed them. VASP, in r²SCAN+rVV10 without spin, then relaxed each glass's atoms and volume at 0 K. The melts were cooled under a load, which was chosen to bring six trial glasses near their measured densities. So fast a quench leaves more disorder than a real glass has, and the composition may really crystallise or unmix.", "cell": "Number 4 of 6. One cell's values scatter about the glass's.", "atoms_in_the_cell": {"As": 40, "Ge": 9, "Se": 53}, "structure": {"method": "A learned potential's quench, last relaxed in r²SCAN+rVV10 by our DFT code.", "cubic_cell_side_angstrom": 14.255, "positions_angstrom": {"As": [[12.32, 12.15, 3.8], [0.26, 8.48, 4.28], [0.75, 3.3, 14.07], [11.36, 10.84, 10.93], [0.36, 12.36, 1.13], [9.96, 11.56, 9.05], [5.48, 0.02, 4.58], [4.28, 3.82, 11.71], [7.25, 8.01, 14.12], [12.05, 8.82, 9.66], [9.68, 9.64, 12.31], [4.29, 10.35, 7.46], [1.93, 6.23, 3.06], [12.39, 9.35, 5.43], [3.12, 4.12, 2.39], [10.61, 13.92, 9.23], [10.41, 13.98, 6.24], [11.28, 10.69, 0.86], [8.32, 0.63, 9.49], [0.15, 2.89, 8.32], [10.23, 2.99, 5.43], [13.01, 10.78, 7.33], [8.79, 2.76, 12.31], [3.39, 0.44, 11.05], [13.88, 5.61, 2.28], [7.49, 7.87, 3.6], [13.4, 14.02, 2.53], [10.17, 13.45, 3.81], [8.63, 7.08, 9.03], [6.7, 4.45, 12.67], [9.13, 3.63, 2.03], [11.46, 3.03, 10.24], [3.78, 4.01, 4.81], [1.03, 9.72, 7.66], [5.39, 0.77, 1.35], [7.59, 11.68, 9.89], [12.7, 12.27, 13.8], [12.91, 1.51, 11.54], [12.34, 7.33, 6.89], [7.08, 4.4, 6.91]], "Ge": [[5.44, 6.67, 0.92], [3.67, 2.28, 7.88], [1.13, 9.64, 10.13], [6.65, 12.43, 3.34], [3.56, 10.39, 4.38], [10.45, 6.43, 3.51], [2.27, 12.06, 12.64], [3.8, 8.85, 12.82], [7.19, 8.13, 6.08]], "Se": [[3.49, 0.04, 8.67], [3.7, 8.58, 5.9], [5.4, 1.69, 11.49], [5.96, 9.81, 13.28], [8.67, 11.62, 4.36], [12.25, 5.66, 4.97], [5.88, 6.46, 7.23], [8.84, 1.91, 0.24], [13.18, 4.57, 9.55], [3.75, 14.08, 2.89], [7.17, 13.27, 8.12], [3.64, 12.17, 5.94], [2.27, 3.78, 9.11], [1.14, 2.7, 2.11], [10.71, 4.14, 12.27], [5.83, 3.1, 8.54], [3.52, 6.71, 13.76], [9.45, 8.07, 6.99], [10.5, 5.51, 1.27], [4.96, 6.82, 3.19], [11.32, 8.66, 13.78], [8.55, 1.31, 6.14], [0.47, 7.4, 7.53], [9.33, 11.46, 13.91], [13.37, 12.77, 5.93], [11.7, 14.09, 0.82], [2.92, 1.9, 5.67], [2.2, 10.13, 14.01], [3.17, 2.91, 13.6], [14.13, 0.82, 9.59], [5.43, 10.38, 2.93], [1.61, 13.9, 14.01], [0.74, 11.89, 10.83], [13.31, 7.99, 2.23], [12.01, 1.56, 6.18], [3.34, 8.77, 10.48], [13.84, 8.12, 11.12], [6.35, 4.45, 0.74], [6.68, 10.2, 7.14], [0.23, 5.64, 14.16], [1.88, 5.4, 5.33], [6.93, 13.19, 1.1], [10.62, 7.06, 10.48], [6.45, 1.83, 3.25], [9.95, 8.7, 3.5], [1.42, 10.39, 3.34], [7.77, 13.52, 11.45], [8.27, 5.63, 4.22], [7.16, 6.7, 12.06], [8.85, 4.69, 8.59], [10.89, 2.41, 3.17], [4.4, 12.61, 11.76], [10.98, 0.04, 11.61]]}}, "density": {"method": "The volume that VASP's r²SCAN+rVV10 gave after the learned potential's quench.", "known_error": "It was about 4% under the measured density in 32 chalcogenide glasses and films.", "g_per_cm3": 4.49}, "thermal_conductivity": {"method": "Calculated by the harmonic theory of Allen and Feldman, in r²SCAN+rVV10 without spin, by our plane-wave PAW DFT code. That relaxed the cell's atoms again at its volume, to 0.003 eV/Å, and found its force constants by perturbation theory, at 300 eV and Γ. They were interpolated to 4×4×4 wavevectors, with the long-ranged forces of the Born charges. A mode's diffusivity sums its couplings to the others by the heat flux, and we gave that sum's delta function a Gaussian's standard deviation of 0.4 meV, which is four spacings of the lower half of the modes. The modes have Bose–Einstein statistics, and the structure is frozen at every temperature. Anharmonicity, the long free paths of sound waves, any electrons' heat and a film's interfaces are left out.", "known_error": "It usually reads low, and it failed its check on changes. For about 35 chalcogenide glasses and films at room temperature, it gave a median of about 0.75 of the measured value, and 0.6 to 1.15 for eight in ten. Most bulk selenides read about 0.7, as did Ge₂Sb₂Te₅, the best-measured film, while one laboratory's films and two Te-rich glasses mostly read high. It followed the changes among bulk Ge–Ga–Se glasses, but among like tellurides it did worse than assuming none. Other temperatures are unchecked, and many such glasses soften or crystallise below 600 K.", "at_300_k_w_per_m_k": 0.151, "along_x_y_and_z_at_300_k_w_per_m_k": [0.169, 0.14, 0.145], "by_temperature_w_per_m_k": {"100 K": 0.135, "150 K": 0.144, "200 K": 0.148, "250 K": 0.15, "300 K": 0.151, "400 K": 0.152, "500 K": 0.153, "600 K": 0.153}}, "dielectric_response": {"method": "Perturbation theory in r²SCAN+rVV10 by our DFT code, on one shifted k-point, with the ions' part from the harmonic modes at Γ. One soft mode can dominate that part in a cell.", "known_error": "These weren't checked against measurements, and defect levels in a quenched cell's gap can inflate them. In 99 chalcogenide cells the electronic constant was a median 6% above that of a method in VASP, and the static one 9%. In this cell, the program warned that the k-points may be too few for this response.", "electronic_dielectric_constant": 9.34, "static_dielectric_constant": 13.7, "mean_born_charges_e": {"As": 1.2, "Ge": 2.5, "Se": -1.33}}, "run_times": ["r²SCAN+rVV10 relaxation, perturbation theory with a field and Allen–Feldman sums in our DFT code (102 atoms): 1,065 s on 16 vCPUs (AMD EPYC)."]}